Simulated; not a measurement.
{"formula": "CrTiVSe4", "space_group": "Cm", "property": "orbital make-up of the electronic states", "method": {"name": "r²SCAN, with Löwdin's projections of the states", "program": "our DFT code", "known_error": "In our tests on 61 crystals, our DFT code and VASP agreed within 0.05 eV on a centre and 1 point on a share nine times in ten, but another choice of orbitals often changes a share by 10 to 60% of itself, and typically moves a centre by 0.1 eV, or by 0.3 for an early metal's d and 0.7 for a metal's p."}, "notes": ["Our DFT code projects the states on free atoms' orbitals, made orthogonal by Löwdin's method, and our own script averages over energy, so counts and shares are approximate.", "A shell's centre is the mean energy of the middle 80% of its filled states, over all its element's atoms, and its marks are the means around their 10% and 90% points. Its count includes its share of the bonds, so a formally empty shell has one too.", "Energies are from the valence-band top, and states are counted down to −17 eV. A shell may have gaps between its marks, so its centre is a mean and needn't be a level. Weight in a distant band can pull a mark far out, and the centre too.", "The shares of the highest filled and the lowest empty state are means over any states that are degenerate with them. Those within 0.3 eV can differ, since a flatter band nearby can outweigh that state.", "The rest of the states lies in shells that aren't named, such as most elements' outer s, or in no orbital, as between the atoms. Most metals' empty p shells aren't projected on, so their neighbours' counts and shares take in part of that weight.", "These states are calculated without spin–orbit coupling, which would split Se 4p.", "The remaining notes are on the crystal's structure and ground state.", "r²SCAN can choose the wrong magnetic order, or give one to a crystal that really has none."], "caution": "The crystal's structure or ground state is in some doubt; see the notes after the results.", "structure": {"cell": {"a": 13.449, "b": 3.649, "c": 6.382, "beta": 117.01}, "sites": [["Cr", "2a", 0, 0, 0], ["Ti", "2a", 0.4848, 0, 0.4303], ["V", "2a", 0.742, 0, 0.7253], ["Se", "2a", 0.1095, 0, 0.7518], ["Se", "2a", 0.3799, 0, 0.7032], ["Se", "2a", 0.6237, 0, 0.2631], ["Se", "2a", 0.861, 0, 0.1708]], "relaxed_in": "r²SCAN", "starting_structure": "a calculated one, made by putting other elements into a structure from the Materials Project or the Crystallography Open Database and relaxing it with the learned potential PET-OMat"}, "values": {"filled_shells": {"Cr 3d": {"electrons_per_atom": 4.8, "centre_eV": -2.92, "lower_mark_eV": -5.3, "upper_mark_eV": -1.5}, "Ti 3d": {"electrons_per_atom": 2.7, "centre_eV": -2.43, "lower_mark_eV": -6.7, "upper_mark_eV": -0.1}, "V 3d": {"electrons_per_atom": 3.8, "centre_eV": -1.67, "lower_mark_eV": -4.5, "upper_mark_eV": -0.5}, "Se 4p": {"electrons_per_atom": 4.6, "centre_eV": -3.78, "lower_mark_eV": -5.6, "upper_mark_eV": -2.0}}, "shares_within_0.3_eV_of_the_valence_band_top_percent": {"Ti 3d": 62, "V 3d": 15, "Se 4p": 11, "Cr 3d": 8, "the rest": 3}, "shares_within_0.3_eV_of_the_conduction_band_bottom_percent": {"Ti 3d": 34, "Cr 3d": 33, "Se 4p": 18, "V 3d": 10, "the rest": 5}, "shares_of_the_highest_filled_state_percent": {"Ti 3d": 72, "Se 4p": 11, "V 3d": 8, "Cr 3d": 6, "the rest": 3}, "shares_of_the_lowest_empty_state_percent": {"Cr 3d": 48, "Ti 3d": 22, "Se 4p": 20, "V 3d": 4, "the rest": 7}}, "ground_state": {"method": "r²SCAN", "program": "our DFT code", "energy_above_hull_meV_per_atom": 26, "magnetic_order": "antiferromagnetic"}, "notes_on_the_results": {"notes": ["The remaining notes are on the crystal's structure and ground state.", "Against the structure on which the magnetic orders were first compared, the lowest one's relaxation shifts atoms by up to 0.10 Å.", "Calculated moments can open a gap as narrow as this crystal's in one that is really a metal, as r²SCAN's do in TaSe₂, though a real gap may also be wider."]}, "run_times": {"this_property": ["Our DFT code, r²SCAN single point with density of states (14 atoms, 9×9×9 k-mesh, 16×16×16 k-mesh for the density of states, spin-polarised): 8.4 min on 16 vCPUs (AMD EPYC)."]}}